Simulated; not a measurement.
{"formula": "ZrRh2Au", "space_group": "P4/mmm", "property": "electric field gradients and quadrupole couplings", "method": {"name": "r²SCAN", "program": "dft", "known_error": "These runs use the DFT code's usual PAW data, as the ground state did."}, "notes": ["The gradients are for atoms at rest. Vzz is the tensor's principal value of largest size. A coupling is the size of eQVzz/h, for the isotope's tabulated quadrupole moment Q (Stone, IAEA, INDC(NDS)-0833, 2021).", "Spin–orbit coupling is left out, which can move the gradients at and beside Au. In our tests it moved some heavy elements' by next to nothing, and Bi's in Bi₂Se₃ by over half.", "The gradients are those of the magnetic state, whose order, uneven filling of the orbitals or slight distortion can give a site a gradient or an asymmetry that the structure's symmetry forbids. Where it makes a site's atoms differ, the largest is given. An NQR line leaves out the hyperfine field of that order, which would split it."], "caution": "Some of these results are doubtful; see the notes after them.", "values": {"sites": {"Zr": {"Vzz_1e21_V_per_m2": -0.45, "asymmetry": 0.0, "isotope": "91Zr", "quadrupole_coupling_size_MHz": 1.9, "highest_NQR_line_MHz": 0.571}, "Rh": {"Vzz_1e21_V_per_m2": -5.23, "asymmetry": 0.06}, "Au": {"Vzz_1e21_V_per_m2": -8.25, "asymmetry": 0.0, "Vzz_axis": "along c", "isotope": "197Au", "quadrupole_coupling_size_MHz": 109, "highest_NQR_line_MHz": 54.6}}}, "structure": {"cell": {"a": 4.094, "c": 3.814}, "sites": [["Zr", "1a", 0, 0, 0], ["Rh", "2e", 0, 0.5, 0.5], ["Au", "1c", 0.5, 0.5, 0]], "relaxed_in": "r²SCAN", "starting_structure": "a calculated one from the Alexandria database"}, "ground_state": {"method": "r²SCAN", "program": "dft", "energy_above_hull_meV_per_atom": 0, "magnetic_order": "ferromagnetic", "kind_of_order_is_decided_in_this_method": false}, "notes_on_the_results": {"notes": ["By Löwdin's projections in the DFT code, Au's d orbitals hold 9.52 electrons, and dxy + dx²−y² − (dxz + dyz)/2 − dz² is −0.03, with z along the axis of Vzz. These counts move charge from anions to cations, so they compare only between sites with like neighbours, and to about 0.03 electron. A positive imbalance makes Vzz more positive, but uneven p orbitals, which aren't counted, often outweigh it.", "The gradient at Au is less sure than the known error says. Those of linear gold(I) were 11 to 38% too small, and those of square-planar gold(III) up to 1.9 mm/s off, most of all where the measured one is near zero.", "At Zr and Rh, a coarser mesh of k-points may change the gradient by up to a quarter, or by 0.04 × 10²¹ V/m² where it is small.", "The remaining notes are on the crystal's structure and ground state.", "The magnetic order is undecided, since the lowest states are too close to rank with confidence. DFT often gives a metal weak moments that the real one lacks, so this one's may not be real."]}, "run_times": {"this_property": ["r²SCAN single point with electric field gradients (4 atoms, 15,162 k-points, spin-polarised): 72 s on 16 vCPUs (Intel Xeon).", "r²SCAN single point with electric field gradients on a coarser k-mesh as a check (4 atoms, 5,880 k-points, spin-polarised): 2.0 min on 4 vCPUs (Intel Xeon).", "r²SCAN single point (4 atoms, 3,072 k-points, spin-polarised): 60 s on 4 vCPUs (AMD EPYC).", "Together these used 31 vCPU-minutes."]}}